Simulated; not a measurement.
{"what": "Modifying a surface, as before an etch: O replaced by 2 Cl, on a rearranged form of bare monoclinic ZrO₂(001)", "coverage": "3 exchanges in the cell, which is 2.8 per nm², or 3/4 for each (1×1) cell of the unreconstructed face", "series": "The coverage changes, through 1, 3 and 6 in the cell.", "method": "Plane-wave PAW DFT in our DFT code, with a smooth cutoff centred on 570 eV, a Γ-centred 2×2 mesh, a dipole correction, and Gaussian smearing of 0.02 eV, extrapolated to zero. Slabs and gases were relaxed in r²SCAN+rVV10. RPBE, rev-vdW-DF2 and HSE06 are single points on the r²SCAN+rVV10 structures and lattice, and of those only rev-vdW-DF2 has dispersion. The cell keeps the untreated lattice, so a modified layer can be strained. Energies have no zero-point, thermal or spin–orbit terms, and none is a barrier. Each slab's energy had a search for lower electronic states, spin-polarised ones included (a lighter one in HSE06). Each gas is the lowest of a few shapes, in each functional's own lowest spin, which needn't be the measured ground state.", "starting_surface": "Zr₃₂O₆₄, over 107.3 Å². The slab was cut from the bulk crystal, with 4 trilayers, of which the lowest is held. Its back is bare and relaxed. All that, and any count in its name, describes the surface as it was first made. A further search with nothing added, on learned potentials and then in DFT, found a rearranged form, which is the start here. Its energy against the first, in eV a cell, is -0.31 in r²SCAN+rVV10, -0.10 in RPBE and -0.19 in rev-vdW-DF2. Back bonds broken: 2 Zr–O. New ones: 2 Zr–O. A real surface needn't have this form.", "search": "Basin hopping with short anneals, on the learned potentials PET-MAD-XS and PET-MAD-S (1.6), which have no spin, tried 6,285 structures, with the added atoms on the surface, in its bonds and beneath it. From the lowest, 200 more were tried on another learned potential. The lowest from a search that began on the surface as it was first made was a start and a candidate too. The lowest structures on like materials and with other added elements were also tried here, first on a learned potential. The surface's own atoms could move, but none was added or lost beyond the exchange, which fixes only the net composition. A structure didn't count if a molecule had come off, if two like added atoms had bonded, if one lay among the held atoms, or if it stood over 6 Å above the starting top. DFT calculated 20 of them and relaxed 14, with PET-MAD-S choosing the optimiser's steps. The lowest in this cell needn't be the real surface's form, nor one that it can reach.", "known_errors": "This surface's values haven't been checked against measurements. On elemental metals, r²SCAN+rVV10 overbound 14 measured adatoms by a mean 12% of their bonds (0.41 eV), and RPBE erred by 5%. Against nine measured enthalpies of reactions among main-group gases, the bare electronic energies were off by a mean 2% (0.16 eV) in r²SCAN+rVV10, 8% in RPBE, 5% in rev-vdW-DF2 and 2% in HSE06. Against four of tungsten's fluorides, which also lack spin–orbit coupling, r²SCAN+rVV10 overbound by a mean 7% (0.9 eV). Removal energies haven't been checked against measurements, and aren't etch rates. They can jump by several eV between coverages, with how well the hole heals. Of about 1,600 whose remaining atoms another calculation also reached, a fifth were over 10% lower with the rest in its lowest known form. RPBE's removal energies can be far below the others'. In one test each on Si, TiN and HfO₂, relaxing the slabs in RPBE at its own volume raised them by 1, 5 and 19% (up to 0.65 eV), which closed under a fifth of that difference. A second search, twice as hard and from another seed, ended over 0.05 eV a cell above or below the first in 3 of 78 plain overlayers, and in 33 of 76 rebuilt layers. Those 33 differed by a median 3% of the mean reaction energy (0.04 eV), and four by over 10%. On the same structures and one k-point, VASP differed from our DFT code by a mean 0.7% in both 173 reaction energies (0.01 eV) and 100 removal energies (0.03 eV). Lower structures can still have been missed. A rebuilt layer's shift of levels depends on the structure that its search ended in, which all the methods share. In 76 such layers a second search moved it by a mean 22% (0.24 eV) in r²SCAN+rVV10, and by up to 2 eV, with a change of sign. It moved 78 plain overlayers' shifts by a mean 4%, and seven of those by 0.05 to 0.5 eV.", "lowest_structure_in_r²SCAN+rVV10": "Back bonds broken in the cell, besides those of the atoms that were exchanged: 4. Added atoms that lie beneath a neighbour: 0. Atoms other than H, N, O, S and halogens that lie over 1.2 Å from the starting places that they best match: 1 Zr (up to 1.7 Å). New bonds among the surface's own atoms: 3 Zr–O. These changes count from the rearranged start. Of the back bonds of the surface as it was first made it breaks fewer (2), so some may only undo that rearrangement.", "reaction_energies_eV (negative is downhill)": [{"reaction": "O(surface) + 2 HCl(g) → 2 Cl(surface) + H₂O(g)", "mean_from_the_starting_surface": {"r²SCAN+rVV10": -1.97, "RPBE": -1.05, "rev-vdW-DF2": -1.71, "HSE06": -1.61}, "methods_on_its_sign": "they agree", "mean_from_1_to_3_in_the_cell": {"r²SCAN+rVV10": -1.45, "RPBE": -0.57, "rev-vdW-DF2": -1.22, "HSE06": -1.13}}, {"reaction": "O(surface) + Cl₂(g) → 2 Cl(surface) + 1/2 O₂(g)", "mean_from_the_starting_surface": {"r²SCAN+rVV10": -1.41, "RPBE": -0.5, "rev-vdW-DF2": -1.01, "HSE06": -0.95}, "methods_on_its_sign": "they agree"}], "taking_off_an_atom": {"about": "The energy to take one atom of the surface into the gas, alone or with ligands from within 5 Å. PET-MAD-S ranked up to 12 unlike atoms that have enough within that reach, mostly with only their own and the nearest others, and DFT relaxed what the easiest of those left behind. That had no further search, so each value is an upper bound on its reaction's energy in this cell. A lone atom was taken from a modified site. Bonds and moves are net changes, since a like atom can drop into the hole. Only these products were tried.", "from_this_surface": [{"leaves_as": "ZrCl₄(g)", "its_unpaired_electrons_in_r²SCAN+rVV10": 0, "energy_eV": {"r²SCAN+rVV10": 4.53, "RPBE": 1.7, "rev-vdW-DF2": 3.93, "HSE06": 3.23}, "methods_on_the_sign": "they agree", "bonds_cut": {"Zr–O": 3, "Zr–Cl": 6}, "net_bonds_gained_by_the_rest": {"Zr–O": 3}, "its_ligands": "It had 2 of its 4 ligands, and took 2 from other atoms.", "atoms_tried": 5, "largest_move_of_the_rest_Å": 1.62}]}, "the_modified_layer": {"about": "All in r²SCAN+rVV10, as means over each group. For the surface's own atoms, two numbers are the values before and after the modification. Bonds are judged by distance. A back bond joins two of the starting surface's atoms, other than H and terminal groups, and counts as broken once it's 25% longer or another atom has gone into it. ICOHP (more negative for a stronger covalent bond, and not a bond energy) and the bond order ICOBI come from our DFT code's own, still provisional projection, and compare only between bonds of the same elements. Bader's charges are left out where their basins are in doubt. Löwdin's depend on the projection, and show only trends.", "added_atoms": [{"atoms": "4 Cl, bonded to 2 Zr", "height_over_those_Å": 1.79, "Bader_charge_e": -0.69, "Löwdin_charge_e": -0.32, "Cl–Zr": {"length_Å": 2.611, "range_Å": [2.55, 2.67], "ICOHP_eV": -3.05, "ICOBI": 0.48}}, {"atoms": "1 Cl, bonded to 3 Zr", "height_over_those_Å": 0.93, "Bader_charge_e": -0.73, "Löwdin_charge_e": -0.37, "Cl–Zr": {"length_Å": 2.842, "range_Å": [2.63, 3.0], "ICOHP_eV": -1.98, "ICOBI": 0.3}}, {"atoms": "1 Cl, bonded to 1 Zr", "height_over_those_Å": 2.28, "Bader_charge_e": -0.63, "Löwdin_charge_e": -0.32, "Cl–Zr": {"length_Å": 2.364, "ICOHP_eV": -5.27, "ICOBI": 0.98}}], "lowest_and_highest_added_atom_over_the_starting_top_Å": [0.11, 2.4], "mean_distance_to_the_nearest_like_added_atom_Å": {"Cl": 3.38}, "the_surface's_atoms": [{"atoms": "2 Zr, bonded to 1 Cl of the added atoms", "rise_Å": -0.13, "Bader_charge_e": [2.62, 2.62], "change_of_Löwdin_charge_e": -0.05, "back_bonds_an_atom": {"before": 6.0, "kept": 5.5, "lost_in_the_exchange": 0.5}, "kept_back_bonds": {"to": "O", "length_Å": [2.146, 2.121], "ICOHP_eV": [-4.39, -4.54], "ICOBI": [0.588, 0.594]}}, {"atoms": "5 Zr, bonded to 2 Cl of the added atoms", "rise_Å": 0.19, "Bader_charge_e": [2.61, 2.6], "change_of_Löwdin_charge_e": -0.07, "back_bonds_an_atom": {"before": 5.4, "kept": 3.6, "broken": 0.8, "lost_in_the_exchange": 1.0, "new": {"O": 0.6}}, "kept_back_bonds": {"to": "O", "length_Å": [2.133, 2.13], "ICOHP_eV": [-4.42, -4.6], "ICOBI": [0.591, 0.623]}}], "broken_back_bonds_in_the_cell": 4}, "levels_eV": {"about": "The edges are the highest filled and lowest empty levels on the mesh, from the vacuum over the top face. The whole slab's are often states of its untreated back, so the upper half's take only levels with a third or more of their weight above about the starting slab's middle, and can jump by 1 eV or more as a level crosses that share. They are a thin slab's, which may be surface states, and aren't the bulk's ionisation energy or electron affinity.", "edges": {"r²SCAN+rVV10": {"before": {"whole_slab": [-7.68, -3.7], "upper_half": [-8.02, -3.51]}, "after": {"whole_slab": [-7.98, -3.99], "upper_half": [-8.09, -3.94]}}, "HSE06": {"before": {"whole_slab": [-8.43, -3.37], "upper_half": [-8.76, -3.16]}, "after": {"whole_slab": [-8.68, -3.62], "upper_half": [-8.74, -3.58]}}}, "rise_of_the_vacuum_level_over_the_held_atoms'_potential": {"r²SCAN+rVV10": 0.29, "RPBE": 0.35, "rev-vdW-DF2": 0.25, "HSE06": 0.25}}, "other_structures": {"others_that_r²SCAN+rVV10_relaxed_to_within_0.01_to_0.2_eV_a_cell": 4, "some_with_other_sites_or_bonds (which needn't be the next lowest)": [{"r²SCAN+rVV10_energy_above_this_one_eV_a_cell": 0.33, "added_atoms": "6 Cl bonded to 2 Zr. Broken bonds of the surface's own: 0. New ones: 1."}]}, "structure": {"about": "Relaxed in r²SCAN+rVV10, in Cartesian Å, and without its 56 deepest atoms.", "cell": [[10.255, 0.0, 0.0], [0.0, 10.464, 0.0], [0.0, 0.0, 29.0]], "added": ["Cl 0.23 6.37 14.47", "Cl 8.25 8.73 12.78", "Cl 3.28 9.01 12.78", "Cl 7.90 1.81 12.60", "Cl 3.07 1.81 12.58", "Cl 7.87 5.52 12.18"], "others": ["Zr 0.23 5.74 12.19", "O 2.21 6.40 11.93", "O 0.83 3.95 11.92", "O 5.22 4.33 11.79", "O 0.57 9.66 11.43", "O 5.94 9.65 11.28", "Zr 9.11 0.08 11.08", "Zr 3.83 5.51 11.05", "Zr 4.29 0.10 11.03", "Zr 6.60 3.27 10.86", "Zr 1.72 8.20 10.76", "Zr 6.88 7.93 10.70", "Zr 1.63 2.70 10.62", "O 0.06 6.95 10.55", "O 5.14 6.91 10.48", "O 5.30 1.77 10.40", "O 0.02 1.59 10.38", "O 3.14 3.99 9.84", "O 8.44 9.10 9.80", "O 3.33 9.23 9.77", "O 8.19 3.81 9.63", "O 2.90 1.29 9.48", "O 8.00 1.11 9.47", "O 2.84 6.55 9.36", "O 7.83 6.62 9.32", "O 5.77 3.90 9.06", "O 0.81 3.58 8.94", "O 0.95 8.77 8.88", "O 6.06 8.74 8.88", "Zr 9.50 7.57 8.55", "Zr 9.36 2.40 8.53", "Zr 4.42 2.43 8.51", "Zr 4.38 7.62 8.43", "Zr 7.26 10.19 8.13", "Zr 7.29 5.02 8.12", "Zr 2.09 4.99 8.11", "Zr 2.11 10.25 8.09"]}, "run_times": ["r²SCAN+rVV10 relaxation of the starting surface in our DFT code, with other functionals' single points, 2 runs (96 atoms): 742 to 1,550 s each on 16 vCPUs (Intel Xeon).", "r²SCAN+rVV10 relaxations of a gas in our DFT code, with other functionals' single points, 5 runs (2 to 5 atoms): 93 to 800 s each on 8 vCPUs (AMD EPYC).", "r²SCAN+rVV10 relaxations with the treatment undone, in our DFT code (96 atoms): 337 s on 16 vCPUs (AMD EPYC).", "HSE06 single points in our DFT code, from r²SCAN+rVV10's states (96 atoms): 938 s on 32 vCPUs (Intel Xeon).", "basin hopping on the learned potentials PET-MAD-XS and PET-MAD-S (1.6), 3 runs (99 atoms): 1,283 to 1,708 s each on 16 vCPUs (AMD EPYC).", "random changes to structures, with no calculation: 9 s on 4 vCPUs (AMD EPYC).", "relaxations with a learned potential, and not DFT, 4 runs (99 atoms): 2 to 22 s each on one shared H100.", "r²SCAN+rVV10 relaxations of a coverage's candidates in our DFT code, with other functionals' single points (99 atoms): 6,184 s on 16 vCPUs (Intel Xeon).", "r²SCAN+rVV10 relaxations of the surfaces that products leave behind, in our DFT code, with other functionals' single points (94 atoms): 355 s on 16 vCPUs (AMD EPYC).", "HSE06 single points in our DFT code, from r²SCAN+rVV10's states (99 atoms): 62 s on one H100."]}